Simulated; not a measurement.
{"formula": "CsAg2(SeO3)2", "space_group": "P-1", "property": "effective masses", "method": {"name": "r²SCAN without spin–orbit coupling or phonons, as the bare bands' conductivity masses, averaged over each edge's carriers at 300 K", "program": "The DFT code and BoltzTraP2 26.3.1"}, "notes": ["A carrier's mass is the harmonic mean over directions.", "The distance to the next band is the least at one k-point, among the states within 0.1 eV of the edge.", "The moments are held in their order, which a real crystal may have lost at 300 K. Another order, even of nearly the same energy, can halve or double a heavy mass.", "The remaining notes are on the crystal's structure and ground state.", "r²SCAN can choose the wrong magnetic order, or give one to a crystal that really has none."], "caution": "Some of these results are doubtful; see the notes after them.", "values": {"electron_mass_mₑ": 6.5, "electron_masses_by_direction_mₑ": {"at 12° from the normal to the ab plane": 3.6, "at 16° from the normal to the bc plane": 7.6, "at 15° from b": 19}, "electron_density_of_states_mass_mₑ": 6.2, "effective_density_of_conduction_states_at_300_K_per_cm3": 3.9e+20, "distance_to_the_next_conduction_band_of_its_spin_eV": 3.12, "hole_mass_mₑ": 1.9, "hole_masses_by_direction_mₑ": {"at 10° from [10−1]": 0.77, "at 19° from [101]": 4.6, "at 13° from b": 27}, "hole_density_of_states_mass_mₑ": 5.9, "effective_density_of_valence_states_at_300_K_per_cm3": 3.6e+20, "distance_to_the_next_valence_band_of_its_spin_eV": 0.21}, "structure": {"cell": {"a": 6.152, "b": 6.202, "c": 6.49, "alpha": 67.23, "beta": 70.77, "gamma": 71.21}, "sites": [["Cs", "1a", 0, 0, 0], ["Ag", "2i", 0.2819, 0.4985, 0.768], ["Se", "2i", 0.268, 0.2808, 0.3697], ["O", "2i", 0.1204, 0.4162, 0.1484], ["O", "2i", 0.3195, 0.5268, 0.3956], ["O", "2i", 0.4659, 0.8339, 0.765]], "relaxed_in": "r²SCAN", "starting_structure": "a calculated one from the Alexandria database"}, "ground_state": {"method": "r²SCAN", "program": "dft", "energy_above_hull_meV_per_atom": 87, "magnetic_order": "antiferromagnetic"}, "notes_on_the_results": {"notes": ["The gap of these bands, 0.26 eV, is well under HSE06's, 0.79, so their edges may be other states than the real ones, or have other shapes.", "The magnetic cell is twice as large as the crystal's primitive cell. That folds the bands, so the next band can be the same one, brought from another wavevector.", "The remaining notes are on the crystal's structure and ground state.", "In r²SCAN, a gap as narrow as this crystal's is often half the real one, or less."], "on_the_method": {"known_error": "We have no test on magnets or on bands as narrow as its electrons', whose masses depend strongly on the functional, and whose real carriers often hop as small polarons."}}, "run_times": {"this_property": ["r²SCAN single point with band energies, 6 runs (22 atoms, 240 k-points, spin-polarised): from 59 s (bands at 64 k-points) to 3.6 min (bands at 320 k-points) on 16 vCPUs (Intel Xeon), summing to 13 min.", "BoltzTraP2, band interpolation and Boltzmann transport (22 atoms, 6 bands, 589 irreducible k-points): 7 s on 4 vCPUs (AMD EPYC).", "Together these used 3.5 vCPU-hours."]}}